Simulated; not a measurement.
{"formula": "MgV2Br6", "space_group": "C2/m", "property": "effective masses", "method": {"name": "r²SCAN+U+rVV10 without spin–orbit coupling or phonons, as the bare bands' conductivity masses, averaged over each edge's carriers at 300 K", "program": "The DFT code and BoltzTraP2 26.3.1"}, "notes": ["A carrier's mass is the harmonic mean over directions.", "The distance to the next band is the least at one k-point, among the states within 0.1 eV of the edge.", "The masses are averaged over magnetic domains.", "The moments are held in their order, which a real crystal may have lost at 300 K. Another order, even of nearly the same energy, can halve or double a heavy mass.", "These masses can depend strongly on the U, and with the same U two codes differed by a quarter in one of our tests. Real carriers in such a crystal may hop as small polarons, which are left out.", "The remaining notes are on the crystal's structure and ground state.", "In our tests on five chlorides and bromides, the gap in r²SCAN with a U was up to 1.5 eV too narrow.", "r²SCAN+U+rVV10 can choose the wrong magnetic order, or give one to a crystal that really has none."], "caution": "Some of these results are doubtful; see the notes after them.", "values": {"electron_mass_mₑ": 2.9, "electron_masses_by_direction_mₑ": {"along b": 1.5, "at 2° from a": 2.9, "at 2° from the normal to the ab plane": 39}, "electron_mass_within_layers_mₑ": 2.6, "electron_density_of_states_mass_mₑ": 5.1, "effective_density_of_conduction_states_at_300_K_per_cm3": 2.9e+20, "distance_to_the_next_conduction_band_of_its_spin_eV": 0.02, "hole_mass_mₑ": 6.9, "hole_masses_by_direction_mₑ": {"along b": 4.0, "at 2° from a": 6.7, "at 2° from the normal to the ab plane": 25}, "hole_mass_within_layers_mₑ": 6.4, "hole_density_of_states_mass_mₑ": 5.7, "effective_density_of_valence_states_at_300_K_per_cm3": 3.4e+20, "distance_to_the_next_valence_band_of_its_spin_eV": 0.01}, "structure": {"cell": {"a": 14.112, "b": 3.784, "c": 9.054, "beta": 105.44}, "sites": [["Mg", "2a", 0, 0, 0], ["V", "4i", 0.333, 0, 0.6659], ["Br", "4i", 0.0315, 0, 0.3038], ["Br", "4i", 0.3025, 0, 0.3646], ["Br", "4i", 0.3635, 0, 0.9678]], "relaxed_in": "r²SCAN+U+rVV10 (U = 1 eV on V)", "starting_structure": "a calculated one from the Alexandria database"}, "ground_state": {"method": "r²SCAN+U+rVV10", "program": "dft", "energy_above_hull_meV_per_atom": 0, "magnetic_order": "antiferromagnetic"}, "notes_on_the_results": {"notes": ["The magnetic cell is twice as large as the crystal's primitive cell. That folds the bands, so the next band can be the same one, brought from another wavevector.", "The remaining notes are on the crystal's structure and ground state.", "In its magnetic order, a distortion strains the crystal by up to 0.3% and shifts atoms by up to 0.02 Å, which is averaged out in the structure that is given."], "on_the_method": {"known_error": "We have no test on magnets or on bands as narrow as its holes', whose masses depend strongly on the functional and the U, and whose real carriers often hop as small polarons."}}, "run_times": {"this_property": ["r²SCAN+U+rVV10 single point with band energies, 6 runs (18 atoms, 96 k-points, spin-polarised): from 31 s (bands at 61 k-points) to 71 s (bands at 320 k-points) on 16 vCPUs, summing to 5.5 min.", "BoltzTraP2, band interpolation and Boltzmann transport (18 atoms, 20 bands, 568 irreducible k-points): 9 s on 4 vCPUs (AMD EPYC).", "Together these used 88 vCPU-minutes."]}}